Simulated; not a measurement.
{"material": "amorphous SiO₂/largely crystalline HfO₂ with an oxide layer of 50% Ga and 50% Mo", "family": "dipole layers between amorphous silica and largely crystalline hafnia", "design": {"dopant": "Ga", "codopant": "Mo", "share": 50}, "added_cations_1e14_per_cm2": {"Ga": 3.63, "Mo": 3.63}, "method": "Learned potentials made this structure. NEP89 quenched the two films, and PET-MAD relaxed them, and then, with every mass set to 25 u, melted the middle of the stack at 5000 K, held it at 3200 K for 4.5 ps, cooled it to 1400 K in 9 ps and then to 100 K, and relaxed it. r²SCAN at 500 eV (PAW, Γ point, dipole correction) then relaxed it for up to 12 steps, towards 0.12 eV/Å. Atoms tagged 0 stayed where the potentials put them, and those tagged 2 moved as one body. The undoped stacks' and crystalline oxides' values were calculated beforehand in the DFT code, with the same PAW files. A threshold shift is the vacuum step of a blank, which is the same stack with a layer of HfO₂, less this stack's.", "check_against_measurements": "This method missed its check: for six elements, differences between mean shifts were 0.32 V off, where 0.25 was allowed and predicting no change gives 0.44. That supports a large change's direction, and not its size. The other quantities are unchecked. No measured shift was compared for Ga. No measured shift was compared for Mo.", "limits": "There is no silicon channel, gate metal or fixed charge, and the layer was put at the interface by hand. The potentials have no explicit long-range electrostatics. PET-MAD's energies favour large dipoles more than r²SCAN's do, so it probably exaggerates differences between layers. The slab's free faces can set its gap. The melt's height is fixed by an assumed volume for each oxide, which the added thickness mostly repeats.", "note": "This is one small glass. Its step scatters from glass to glass by 0.6 to 1.2 V, depending on the layer, so only the mean of many is a prediction. A state's shares are as the DFT code divides it among the atoms, and another division would give other shares.", "zero_of_the_shifts": "The blank only adds HfO₂ to HfO₂, which should shift nothing, yet its vacuum step lies 0.26 ± 0.05 V from that of the stack with no layer, for an unknown cause. So the zero of these shifts is unsure by about that much, and those from the blank were mostly more negative than the measured ones.", "threshold_shift_of_all_cells_V": {"mean": -0.004, "standard_error": 0.075, "cells": 128, "mean_from_the_stack_with_no_layer": 0.261}, "r2SCAN": {"vacuum_step_hafnia_less_silica_eV": -1.474, "slab_gap_eV": 2.75, "highest_filled_state_shares": {"Si": 0.0, "O": 0.96, "Hf": 0.01, "Mo": 0.02, "Ga": 0.0}, "lowest_empty_state_shares": {"Si": 0.0, "O": 0.4, "Hf": 0.06, "Mo": 0.54, "Ga": 0.0}, "threshold_shift_V": -0.066, "largest_force_left_eV_per_angstrom": 0.109, "dopants": {"Ga": {"effective_coordination_number": 3.94, "oxygen_bond_angstrom": 1.824, "share_of_its_oxygens_on_Si": 0.29, "share_of_its_oxygens_on_Hf": 0.57}, "Mo": {"effective_coordination_number": 4.0, "oxygen_bond_angstrom": 1.778, "share_of_its_oxygens_on_Si": 0.06, "share_of_its_oxygens_on_Hf": 0.53}}, "Si_O_Si_bridges": 44, "oxygens_on_one_Si": 8, "O_O_bonds": 0}, "structure_from_the_learned_potentials": {"cell_angstrom": [10.5, 10.5, 30.0], "elements": "Si O Si O O O O Si Si Si O Si Si O O O O O Si O O O Si Si O O Si O O Si Si O Si O O O O O Si O O Si O O O O O Si Si O O O O Si Si O O O O O O Si Si O O O O Si O Si O O O Hf Hf O Hf Hf O Hf Hf O O O O O O O O O Hf Hf Hf O O O O O O O Hf Hf Hf Hf O O O O Hf O O O Hf O O Hf O O O O O Hf O O O O O Hf O O O O Hf O Hf Hf Hf Hf O O O O O Hf O O Mo Ga O O O O O Ga O O O O Mo O O Ga O O O O Mo Ga Mo O", "tags": "11111001000011011001110101010110000100111000010100101100000111001011101122211121121121111122211112121112121211111212221211212212111211111211122111111111111111111111111111", "positions_angstrom": [[6.201, 6.94, 9.544], [9.54, 9.733, 12.929], [1.725, 4.348, 10.6], [3.467, 1.55, 12.087], [7.138, 0.453, 9.716], [4.228, 0.771, 6.059], [3.615, 0.023, 8.414], [10.223, 6.486, 10.217], [8.544, 1.323, 6.175], [1.654, 8.799, 6.679], [7.317, 7.693, 6.156], [6.32, 3.353, 6.211], [7.752, 5.841, 11.868], [7.271, 3.182, 10.197], [10.498, 6.438, 8.6], [7.204, 5.04, 16.975], [8.923, 5.678, 10.763], [3.289, 8.769, 6.51], [4.272, 9.977, 7.029], [6.315, 8.534, 9.563], [1.071, 0.784, 12.615], [6.477, 6.254, 10.981], [1.027, 1.058, 5.89], [5.943, 3.051, 9.24], [3.034, 5.487, 8.076], [4.894, 2.069, 9.971], [7.544, 6.204, 6.799], [10.05, 7.992, 10.791], [8.376, 9.32, 8.039], [4.91, 1.395, 11.45], [7.45, 2.832, 11.781], [3.107, 3.1, 7.185], [0.102, 6.146, 7.02], [7.594, 2.522, 5.626], [7.888, 10.376, 5.759], [8.717, 1.984, 12.183], [9.104, 5.886, 6.492], [1.35, 9.315, 8.221], [1.938, 1.562, 11.558], [9.59, 10.426, 10.166], [0.937, 5.706, 10.925], [2.081, 4.222, 7.72], [1.308, 1.248, 7.496], [0.946, 4.78, 6.713], [2.177, 1.953, 5.112], [1.43, 3.115, 11.574], [8.712, 1.345, 7.819], [6.527, 9.72, 10.589], [7.343, 9.203, 6.759], [6.665, 4.953, 6.218], [6.061, 2.163, 12.309], [1.139, 9.95, 5.632], [5.267, 10.307, 11.37], [4.009, 5.412, 9.348], [8.544, 0.18, 8.943], [5.803, 9.532, 7.151], [6.145, 2.661, 7.69], [0.892, 7.412, 6.371], [7.179, 6.339, 8.378], [7.528, 4.319, 12.604], [1.377, 3.776, 9.109], [9.322, 9.31, 11.352], [2.012, 0.276, 8.607], [4.918, 3.121, 5.374], [3.286, 4.792, 10.648], [10.025, 1.533, 5.53], [1.828, 0.881, 10.077], [1.333, 7.107, 17.258], [5.311, 4.514, 9.108], [3.613, 2.255, 5.885], [1.259, 4.38, 14.974], [7.695, 9.126, 11.547], [2.039, 9.617, 23.039], [9.045, 7.946, 24.169], [0.306, 5.509, 22.561], [0.282, 6.23, 20.502], [9.01, 2.565, 21.906], [7.26, 5.192, 19.004], [9.054, 4.52, 23.066], [9.085, 6.5, 16.5], [5.489, 7.794, 20.308], [7.296, 6.701, 24.297], [5.632, 1.5, 20.089], [7.354, 1.051, 21.776], [5.543, 1.554, 23.743], [0.459, 8.922, 20.491], [5.544, 9.655, 18.961], [7.45, 0.782, 17.653], [7.266, 8.898, 20.679], [2.326, 7.326, 18.483], [3.786, 0.218, 23.576], [7.287, 0.218, 23.588], [5.542, 7.954, 24.163], [3.888, 2.368, 18.371], [3.789, 3.558, 21.481], [3.131, 10.265, 17.94], [3.828, 6.369, 20.65], [3.797, 9.14, 24.879], [9.036, 1.486, 20.031], [9.046, 1.55, 23.759], [0.195, 0.368, 19.859], [0.221, 4.559, 19.17], [3.883, 0.528, 19.757], [3.806, 5.512, 22.559], [1.54, 9.823, 15.298], [2.044, 1.554, 23.741], [2.256, 4.327, 19.408], [2.034, 7.047, 22.362], [9.021, 7.802, 20.288], [3.77, 1.086, 21.774], [2.138, 2.036, 15.966], [7.284, 6.329, 20.7], [2.055, 2.555, 21.923], [5.556, 4.526, 23.056], [6.864, 10.138, 14.361], [0.284, 0.216, 23.586], [5.536, 7.046, 22.357], [3.795, 6.699, 24.3], [1.227, 7.884, 13.066], [0.291, 9.136, 24.888], [5.533, 4.216, 19.585], [7.298, 0.286, 19.724], [7.285, 9.139, 24.888], [9.128, 4.877, 15.322], [2.055, 4.524, 23.058], [0.296, 6.695, 24.306], [7.297, 3.589, 21.555], [7.31, 5.51, 22.559], [0.32, 3.626, 21.288], [8.844, 4.125, 19.421], [8.641, 6.778, 18.6], [5.544, 9.619, 23.027], [5.582, 6.472, 16.478], [3.669, 9.036, 20.512], [7.326, 4.306, 14.88], [8.212, 8.48, 14.242], [5.568, 2.599, 21.943], [2.041, 7.949, 24.168], [0.177, 3.258, 17.511], [9.988, 2.002, 14.81], [0.278, 1.135, 21.818], [9.048, 7.043, 22.361], [9.039, 9.613, 23.042], [2.169, 7.685, 20.415], [1.988, 1.364, 20.022], [3.711, 8.534, 13.793], [2.152, 8.313, 14.407], [4.686, 9.491, 17.318], [5.818, 6.826, 18.59], [2.05, 7.029, 15.82], [9.738, 7.62, 15.029], [7.934, 6.832, 13.095], [4.137, 4.971, 17.295], [9.652, 9.709, 17.29], [5.712, 5.353, 14.834], [0.432, 5.753, 17.504], [7.324, 7.484, 15.893], [5.271, 0.423, 16.275], [6.984, 0.659, 15.86], [4.516, 8.066, 16.337], [4.593, 6.89, 9.39], [1.941, 0.379, 16.714], [0.435, 0.428, 17.802], [8.666, 10.015, 15.827], [8.995, 9.582, 19.052], [7.103, 2.347, 15.246], [3.923, 4.057, 18.768], [9.924, 1.091, 13.208], [0.652, 3.044, 15.781], [0.065, 8.13, 17.335]]}, "structure_after_r2SCAN": {"cell_angstrom": [10.5, 10.5, 30.0], "elements": "Si O Si O O O O Si Si Si O Si Si O O O O O Si O O O Si Si O O Si O O Si Si O Si O O O O O Si O O Si O O O O O Si Si O O O O Si Si O O O O O O Si Si O O O O Si O Si O O O Hf Hf O Hf Hf O Hf Hf O O O O O O O O O Hf Hf Hf O O O O O O O Hf Hf Hf Hf O O O O Hf O O O Hf O O Hf O O O O O Hf O O O O O Hf O O O O Hf O Hf Hf Hf Hf O O O O O Hf O O Mo Ga O O O O O Ga O O O O Mo O O Ga O O O O Mo Ga Mo O", "tags": "11111001000011011001110101010110000100111000010100101100000111001011101122211121121121111122211112121112121211111212221211212212111211111211122111111111111111111111111111", "positions_angstrom": [[6.211, 6.928, 9.554], [9.667, 9.705, 12.861], [1.739, 4.331, 10.603], [3.535, 1.588, 12.084], [7.161, 0.438, 9.744], [4.228, 0.771, 6.059], [3.615, 0.023, 8.414], [10.246, 6.464, 10.202], [8.544, 1.323, 6.175], [1.654, 8.799, 6.679], [7.317, 7.693, 6.156], [6.32, 3.353, 6.211], [7.798, 5.799, 11.819], [7.318, 3.167, 10.143], [10.498, 6.438, 8.6], [7.442, 4.969, 16.838], [8.934, 5.651, 10.685], [3.289, 8.769, 6.51], [4.272, 9.977, 7.029], [6.338, 8.517, 9.592], [1.187, 0.753, 12.622], [6.492, 6.229, 10.989], [1.027, 1.058, 5.89], [5.96, 3.053, 9.232], [3.034, 5.487, 8.076], [4.936, 2.054, 9.966], [7.544, 6.204, 6.799], [10.083, 7.966, 10.772], [8.376, 9.32, 8.039], [4.971, 1.388, 11.446], [7.532, 2.8, 11.714], [3.107, 3.1, 7.185], [0.102, 6.146, 7.02], [7.594, 2.522, 5.626], [7.888, 10.376, 5.759], [8.811, 1.958, 12.09], [9.104, 5.886, 6.492], [1.35, 9.315, 8.221], [2.007, 1.564, 11.555], [9.632, 10.416, 10.125], [0.94, 5.68, 10.932], [2.081, 4.222, 7.72], [1.308, 1.248, 7.496], [0.946, 4.78, 6.713], [2.177, 1.953, 5.112], [1.459, 3.102, 11.584], [8.712, 1.345, 7.819], [6.56, 9.699, 10.615], [7.343, 9.203, 6.759], [6.665, 4.953, 6.218], [6.155, 2.139, 12.276], [1.139, 9.95, 5.632], [5.3, 10.294, 11.393], [4.015, 5.412, 9.344], [8.544, 0.18, 8.943], [5.803, 9.532, 7.151], [6.145, 2.661, 7.69], [0.892, 7.412, 6.371], [7.179, 6.339, 8.378], [7.632, 4.275, 12.532], [1.388, 3.771, 9.11], [9.382, 9.298, 11.302], [2.012, 0.276, 8.607], [4.918, 3.121, 5.374], [3.294, 4.786, 10.64], [10.025, 1.533, 5.53], [1.86, 0.895, 10.075], [1.607, 7.032, 17.112], [5.32, 4.513, 9.114], [3.613, 2.255, 5.885], [1.469, 4.309, 14.82], [7.758, 9.119, 11.551], [2.304, 9.499, 22.894], [9.31, 7.828, 24.024], [0.571, 5.391, 22.416], [0.552, 6.132, 20.365], [9.274, 2.447, 21.766], [7.518, 5.104, 18.858], [9.319, 4.402, 22.921], [9.357, 6.444, 16.354], [5.748, 7.697, 20.177], [7.561, 6.583, 24.152], [5.888, 1.389, 19.962], [7.62, 0.939, 21.638], [5.808, 1.436, 23.598], [0.732, 8.826, 20.354], [5.799, 9.554, 18.828], [7.701, 0.742, 17.56], [7.53, 8.791, 20.54], [2.611, 7.278, 18.326], [4.051, 0.1, 23.431], [7.552, 0.1, 23.442], [5.807, 7.836, 24.017], [4.143, 2.269, 18.232], [4.052, 3.447, 21.338], [3.376, 10.184, 17.806], [4.088, 6.26, 20.508], [4.062, 9.022, 24.734], [9.308, 1.381, 19.895], [9.311, 1.432, 23.614], [0.463, 0.268, 19.717], [0.479, 4.456, 19.031], [4.139, 0.432, 19.619], [4.071, 5.395, 22.414], [1.855, 9.74, 15.169], [2.31, 1.436, 23.596], [2.517, 4.241, 19.27], [2.299, 6.929, 22.217], [9.285, 7.696, 20.145], [4.027, 0.98, 21.639], [2.332, 1.965, 15.787], [7.549, 6.225, 20.561], [2.32, 2.44, 21.787], [5.821, 4.408, 22.911], [7.1, 10.143, 14.254], [0.55, 0.098, 23.441], [5.801, 6.928, 22.212], [4.06, 6.581, 24.155], [1.436, 7.873, 12.924], [0.556, 9.018, 24.742], [5.801, 4.111, 19.445], [7.561, 0.183, 19.583], [7.55, 9.021, 24.743], [9.371, 4.817, 15.196], [2.32, 4.406, 22.913], [0.561, 6.577, 24.161], [7.561, 3.469, 21.434], [7.576, 5.392, 22.414], [0.584, 3.514, 21.14], [9.1, 4.049, 19.298], [8.901, 6.687, 18.457], [5.809, 9.501, 22.882], [5.803, 6.393, 16.358], [3.921, 8.938, 20.384], [7.548, 4.259, 14.788], [8.375, 8.424, 14.163], [5.831, 2.482, 21.807], [2.306, 7.831, 24.023], [0.419, 3.193, 17.372], [10.119, 1.958, 14.718], [0.543, 1.021, 21.68], [9.313, 6.925, 22.216], [9.304, 9.495, 22.897], [2.429, 7.578, 20.27], [2.249, 1.273, 19.889], [3.964, 8.386, 13.612], [2.409, 8.228, 14.253], [4.929, 9.397, 17.189], [6.074, 6.74, 18.464], [2.282, 6.929, 15.655], [9.947, 7.593, 14.886], [8.056, 6.774, 13.043], [4.377, 4.871, 17.162], [9.92, 9.628, 17.153], [5.933, 5.298, 14.718], [0.701, 5.691, 17.39], [7.557, 7.42, 15.816], [5.52, 0.341, 16.187], [7.223, 0.627, 15.77], [4.745, 7.987, 16.189], [4.605, 6.885, 9.398], [2.204, 0.321, 16.573], [0.701, 0.351, 17.662], [8.871, 9.951, 15.743], [9.262, 9.482, 18.912], [7.29, 2.325, 15.181], [4.184, 3.955, 18.636], [10.011, 1.06, 13.118], [0.85, 2.981, 15.628], [0.341, 8.058, 17.181]]}, "run_times": ["melt and quench of 2 cells with the learned potential PET-MAD, 64 runs (170 atoms): 2,516 to 6,238 s each on 4 vCPUs (AMD EPYC, Intel Xeon).", "r²SCAN relaxation, 128 runs (170 atoms): 104 to 777 s each on 16 vCPUs (AMD EPYC, Intel Xeon).", "HSE06 single point, 4 runs (170 atoms): 717 to 987 s each on 16 vCPUs (AMD EPYC, Intel Xeon)."]}